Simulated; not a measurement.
{"formula": "K2Mo2O7", "space_group": "P-1", "property": "the electronic and static permittivities, Born charges and optical vibrations at Γ", "method": {"name": "the dielectric response, starting from the crystal as relaxed in HSE06", "program": "our DFT code", "run_in": "HSE06", "as_run": ["Our DFT code calculated the response to a field and the vibrations at Γ by perturbation theory in HSE06, for the relaxed crystal. The force constants come from a coarser k-mesh than usual, and are corrected by the change that r²SCAN shows between the two."], "by_quantity": ["birefringence: HSE06, of the electrons alone, at long wavelengths; in size", "refractive index: HSE06, of the electrons alone, at long wavelengths"], "in_general": "Perturbation theory gives the electronic permittivity and, except in most magnets, the Born charges. Where it can't take the ground state's functional, another stands in. Harmonic vibrations give the ions' part. Against measurements, r²SCAN's electronic permittivity was typically 5% off (HSE06's 2%), at worst 31% high or 66% low, and the top frequency 3%. Across 120 crystals, r²SCAN's static permittivity was typically 4% off below 20, and 21% above. Our DFT code gives the electrons' response and force constants. A repeat uses VASP. Our own scripts take slopes where runs give only forces or Berry phases, impose symmetry and sum rules, find the modes, and apply Gonze and Lee's formulas."}, "notes": ["Our DFT code calculated the response to a field and the vibrations at Γ by perturbation theory in HSE06, for the relaxed crystal. The force constants come from a coarser k-mesh than usual, and are corrected by the change that r²SCAN shows between the two."], "structure": {"cell": {"a": 7.026, "b": 7.307, "c": 7.654, "alpha": 81.43, "beta": 69.43, "gamma": 86.23}, "sites": [["K", "2i", 0.1953, 0.338, 0.3375], ["K", "2i", 0.2542, 0.8794, 0.0637], ["Mo", "2i", 0.2637, 0.4077, 0.797], ["Mo", "2i", 0.3294, 0.8501, 0.5543], ["O", "2i", -0.0054, 0.5961, 0.1603], ["O", "2i", 0.1301, 0.954, 0.7115], ["O", "2i", 0.2113, 0.7145, 0.4572], ["O", "2i", 0.329, 0.2719, 0.974], ["O", "2i", 0.3537, 0.6438, 0.7626], ["O", "2i", 0.3854, 0.3116, 0.5894], ["O", "2i", 0.4376, 0.0339, 0.364]], "relaxed_in": "HSE06", "starting_structure": "a measured one from the Crystallography Open Database"}, "values": {"electronic_permittivity": 2.9, "static_permittivity": 11.2, "refractive_index": 1.703, "birefringence": 0.183, "lowest_optical_vibration_at_Γ_in_cm⁻¹": 44, "highest_vibration_at_Γ_without_the_longitudinal_shift_in_cm⁻¹": 981, "highest_vibration_at_Γ_with_the_longitudinal_shift_in_cm⁻¹": 991}, "notes_on_the_results": {"notes": ["Electronic permittivity ε∞, with the ions held: principal values of 2.58, 2.92 and 3.20, with a mean of 2.90. Well below the gap and above the vibrations, the mean gives a refractive index of 1.703, and the birefringence is 0.183.", "Born charges in e, as means over directions, with their range over an element's sites: K +1.29 to +1.35, Mo +4.12 to +4.99, O −2.08 to −1.45.", "Static permittivity, with the ions free and the cell held: principal values of 6.98, 9.83 and 16.8, with a mean of 11.2. Of the 8.29 that the ions add to the mean, 1.62 comes from the vibration at 71 cm⁻¹ (kinetic energy 72% K and 18% O), 1.53 from that at 65 cm⁻¹ (59% K, 29% O and 12% Mo) and 1.20 from that at 82 cm⁻¹ (81% K and 10% Mo). The polar vibrations' mean frequency, weighted by what each adds and taken over inverse squares, is 90 cm⁻¹.", "Optical vibrations at Γ, without the longitudinal shift, run from 44 to 981 cm⁻¹, and number 63. The lowest one's kinetic energy is 48% K, 31% O and 22% Mo, and the highest one's 91% O. With the field that a long polar wave brings, the highest frequency in any direction is 991 cm⁻¹."]}, "run_times": {"this_calculation": ["Our DFT code, HSE06 DFPT Γ-point phonons with their ground state (22 atoms, 12 k-points): 20 min on 16 vCPUs (AMD EPYC).", "Our DFT code, r²SCAN DFPT Γ-point phonons with their ground state, 2 runs (22 atoms): 18 s (12 k-points) and 1.7 min (36 k-points) on 16 vCPUs.", "Our DFT code, HSE06 single point (22 atoms, 8 k-points): 19 s on 16 vCPUs (AMD EPYC).", "Our DFT code, HSE06 DFPT permittivity and Born charges with their ground state (22 atoms, 8 k-points): 14 min on 16 vCPUs (Intel Xeon).", "Together these used 9.7 vCPU-hours."]}}